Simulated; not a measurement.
{"formula": "SrCaZnGa", "space_group": "Amm2", "property": "electric field gradients and quadrupole couplings", "method": {"name": "r²SCAN", "program": "dft", "known_error": "In our tests on 74 crystals, 83 quadrupole couplings of various elements lay typically 10% from the measured ones, and within 25% four times in five, though small ones can be far off."}, "notes": ["The gradients are for atoms at rest. Vzz is the tensor's principal value of largest size. A coupling is the size of eQVzz/h, for the isotope's tabulated quadrupole moment Q (Stone, IAEA, INDC(NDS)-0833, 2021)."], "caution": "Some of these results are doubtful; see the notes after them.", "structure": {"cell": {"a": 4.545, "b": 4.162, "c": 12.028}, "sites": [["Sr", "2a", 0, 0, 0], ["Ca", "2b", 0.5, 0, 0.2876], ["Zn", "2b", 0.5, 0, 0.5982], ["Ga", "2a", 0, 0, 0.7144]], "relaxed_in": "r²SCAN", "starting_structure": "a calculated one from the Alexandria database"}, "values": {"sites": {"Sr": {"Vzz_1e21_V_per_m2": 2.1, "asymmetry": 0.91, "isotope": "87Sr", "quadrupole_coupling_size_MHz": 15.5, "highest_NQR_line_MHz": 2.4}, "Ca": {"Vzz_1e21_V_per_m2": 1.24, "asymmetry": 0.19, "isotope": "43Ca", "quadrupole_coupling_size_MHz": 1.22, "highest_NQR_line_MHz": 0.261}, "Zn": {"Vzz_1e21_V_per_m2": 7.12, "asymmetry": 0.64, "isotope": "67Zn", "quadrupole_coupling_size_MHz": 21.0, "highest_NQR_line_MHz": 5.89}, "Ga": {"Vzz_1e21_V_per_m2": 8.35, "asymmetry": 0.63, "Vzz_axis": "along b", "isotope": "69Ga", "quadrupole_coupling_size_MHz": 34.5, "highest_NQR_line_MHz": 18.4}}}, "ground_state": {"method": "r²SCAN", "program": "dft", "energy_above_hull_meV_per_atom": 48, "magnetic_order": "none"}, "notes_on_the_results": {"notes": ["By Löwdin's projections, Ga's p orbital along the axis of Vzz holds 0.78 electrons, and the two across it 1.05 each on average. These counts move charge from anions to cations, so they compare only between sites with like neighbours, and to about 0.03 electron. In our tests such counts followed large changes of a gradient, but not always those of about 10%.", "At Sr, Ca and Zn, a coarser mesh of k-points may change the gradient by up to a quarter, or by 0.04 × 10²¹ V/m² where it is small.", "Where the asymmetry is near 1, Vzz's sign and axis say little."]}, "run_times": {"this_property": ["r²SCAN single point with electric field gradients, 2 runs (4 atoms): 38 s (3,600 k-points) and 69 s (9,000 k-points) on 16 vCPUs (Intel Xeon).", "r²SCAN single point (4 atoms, 1,920 k-points): 99 s on 4 vCPUs (Intel Xeon).", "Together these used 35 vCPU-minutes."]}}